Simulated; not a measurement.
{"formula": "C16H13Cl2FN2OS", "space_group": "P-1", "property": "Bader charges", "method": {"name": "r²SCAN+rVV10, with Bader's analysis of the density", "program": "our DFT code", "known_error": "In our tests on over 100 crystals, our DFT code's and VASP's mean charges of an element differed by 0.01 e in the median, and by about 0.3 e at most, in perchlorates, where our DFT code's match a calculation with all the electrons."}, "notes": ["Sites are numbered by element in the order of the structure's list, and are given only where an element's atoms differ by 0.05 e or more.", "A Bader charge is not an oxidation state: in a salt it's usually smaller, and in an alloy it also counts how the atoms share the space.", "Our own script averages the atoms' charges, and gives any maximum of the density on a bond between two like atoms of a non-metal or metalloid to those atoms.", "The remaining notes are on the crystal's structure and ground state.", "In a crystal of molecules, the gap in r²SCAN+rVV10 was typically 35 to 45% narrower than by G₀W₀ in our tests."], "structure": {"cell": {"a": 6.893, "b": 8.699, "c": 13.801, "alpha": 103.03, "beta": 101.29, "gamma": 99.25}, "sites": [["C", "2i", 0.0213, 0.367, 0.251], ["C", "2i", 0.0255, 0.6705, 0.1568], ["C", "2i", 0.1082, 0.2038, 0.3632], ["C", "2i", 0.1164, 0.3782, 0.364], ["C", "2i", 0.1667, 0.4301, 0.1945], ["C", "2i", 0.1738, 0.9694, 0.4249], ["C", "2i", 0.1758, 0.5644, 0.1573], ["C", "2i", 0.1924, 0.1378, 0.4465], ["C", "2i", 0.1946, 0.8775, 0.8818], ["C", "2i", 0.247, 0.8976, 0.4989], ["C", "2i", 0.2593, 0.0576, 0.915], ["C", "2i", 0.2895, 0.2271, 0.5476], ["C", "2i", 0.343, 0.5878, 0.1117], ["C", "2i", 0.3459, -0.0121, 0.5983], ["C", "2i", 0.3662, 0.154, 0.6223], ["C", "2i", 0.4551, 0.4719, 0.1137], ["H", "2i", 0.0693, 0.3431, 0.7896], ["H", "2i", 0.0288, 0.4323, 0.415], ["H", "2i", 0.0753, 0.3586, 0.9198], ["H", "2i", 0.1068, 0.5738, 0.7568], ["H", "2i", 0.1001, 0.8953, 0.3482], ["H", "2i", 0.1009, 0.7976, 0.1755], ["H", "2i", 0.1541, 0.1061, 0.9572], ["H", "2i", 0.257, 0.11, 0.8503], ["H", "2i", 0.2698, 0.4513, 0.3894], ["H", "2i", 0.3729, 0.6856, 0.0763], ["H", "2i", 0.4095, 0.0915, 0.9666], ["H", "2i", 0.4425, 0.2275, 0.699], ["H", "2i", 0.4138, 0.5427, 0.9164], ["O", "2i", 0.2558, 0.7884, 0.9329], ["N", "2i", 0.0088, 0.1047, 0.2762], ["N", "2i", 0.0561, 0.8096, 0.7901], ["S", "2i", 0.3583, 0.3322, 0.1708], ["Cl", "2i", 0.3203, 0.4353, 0.5886], ["Cl", "2i", 0.443, 0.8933, 0.6874], ["F", "2i", 0.223, 0.7363, 0.4751]], "relaxed_in": "r²SCAN+rVV10", "starting_structure": "a measured one from the Crystallography Open Database"}, "values": {"mean_charges_e": {"C": 0.17, "H": 0.07, "O": -1.23, "N": -0.8, "S": 0.23, "Cl": -0.21, "F": -0.69}, "charges_of_unlike_sites_e": {"C1": 0.36, "C2": -0.01, "C3": 0.64, "C4": 0.0, "C5": -0.23, "C6": 0.04, "C7": 0.02, "C8": 0.05, "C9": 1.48, "C10": 0.53, "C11": -0.05, "C12": 0.07, "C13": -0.03, "C14": 0.1, "C15": 0.06, "C16": -0.3, "H1": 0.01, "H2": 0.06, "H3": 0.05, "H4": 0.07, "H5": 0.12, "H6": 0.04, "H7": 0.06, "H8": 0.05, "H9": 0.08, "H10": 0.1, "H11": 0.09, "H12": 0.12, "H13": 0.13, "N1": -0.76, "N2": -0.84}, "mean_basin_volumes_Å3": {"C": 9.5, "H": 6.5, "O": 18.9, "N": 11.8, "S": 24.7, "Cl": 28.7, "F": 15.9}}, "ground_state": {"method": "r²SCAN+rVV10", "program": "our DFT code", "energy_above_hull_meV_per_atom": 318, "magnetic_order": "none"}, "notes_on_the_results": {"notes": ["The basins leave out 2% of the cell, where the density is under 0.001 electrons per bohr³.", "The remaining notes are on the crystal's structure and ground state.", "Its volume ends 7% smaller than in the measured structure from which it began. The calculation leaves out thermal and zero-point expansion."]}, "run_times": {"this_property": ["Our DFT code, r²SCAN+rVV10 single point with Bader charges (72 atoms, 72 k-points): 2.0 min on 16 vCPUs (Intel Xeon)."]}}